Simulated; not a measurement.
{"pair": "F–Zn", "atomic_numbers": [9, 30], "series": ["Short-range repulsion between F and another atom", "Short-range repulsion between Zn and another atom"], "about": "The energy of two neutral atoms as they're pushed together, over that of the separate atoms in the same method. It sets how an ion scatters and slows in plasma etching, sputtering and implantation. Each value is that of the lowest electronic state found with the nuclei at rest. A real collision can be too fast to stay in that state, and can eject electrons, and in a solid the neighbours change the last few eV.", "method": "All-electron calculations in PySCF, spin-unrestricted, with scalar relativity (spin-free X2C), Gaussian nuclei, density fitting and no spin–orbit coupling. The basis is Dyall's uncontracted all-electron triple-zeta one, to which we added even-tempered diffuse functions, and d and f functions in its gaps. It has no counterpoise correction. Of the functionals, r²SCAN is the main one, and only ωB97M-V has a term for dispersion.", "search": "At each distance r²SCAN searched the spins and the numbers of filled σ, π, δ and φ orbitals, in the like double-zeta basis, with real orbitals and the symmetry C2v. It moved one electron at a time, tried the neighbouring distances' configurations and orbitals, and tried opposite spins on the two atoms. The other methods ranked up to twelve of its configurations within 2 eV of its lowest, in that basis. Its own lowest few and each of theirs were then run in the triple-zeta basis, where each method gives its lowest. They all start from r²SCAN's orbitals, so they can miss a state that it puts higher or lacks, as where Hartree–Fock would part the two spins further, or slide into another of the same symmetry. No solution's stability was tested, so one may be a saddle point, and too high. For each free atom, up to eight within 2 eV were run in every method. A d-block atom was also run from every high-spin filling of its s and d orbitals, and of their hybrids. Under about 100 eV, Hartree–Fock then made a like search of its own for the pair, and gives the lower of its two results. MP2 and CCSD(T) weren't run on that search's states.", "correlated_methods": "CCSD(T) is unrestricted MP2 in the triple-zeta basis, plus the difference between CCSD(T) and MP2 in the double-zeta one, without its highest empty orbitals. For the pair it's the lowest over the configurations that are lowest in r²SCAN, ωB97M-V or MP2. A run with an amplitude over 0.6 has broken down, and isn't counted, for the pair or for an atom. CCSD(T) also needs the same Hartree–Fock determinant in both bases. So under 100 eV it isn't given where a jump in the difference between their MP2 correlation energies suggests otherwise, as at about 0.2% of points. MP2 and CCSD(T) correlate the outer 27 of the 39 electrons, and are given only at distances where a gap still lies between those and the rest. In MP2 tests of four heavy pairs that freeze shallow shells, that raised the repulsion by up to 4% at 20 to 110 eV, and by up to 16% at a few eV.", "formulas": "ZBL, Kr–C and Molière aren't calculations of this pair. They're the general screened Coulomb formulas that simulators of sputtering and implantation use, with the last two on Firsov's screening length, as in SDTrimSP's manual (Mutzke et al., report IPP 2019-02).", "numerical_checks": "A sample of 89 pairs was searched again, about twice as widely. Atoms with open d shells are the hardest to search, and there is one such atom in 39 of those pairs, and two in 14. Of the sample's 1845 distances, the second search was over 0.05 eV lower at 5 (at worst by 0.08 eV, for Mg–La at 2.2 Å, or 4% of its energy of 2.11 eV), and the first at 4 (at worst by 0.12 eV, for Br–Zr at 2 Å, or 7.1% of its energy of -1.67 eV). At 24 test geometries of 12 pairs, a much finer grid, exact integrals on the same density, and dropping fewer nearly dependent functions each moved r²SCAN's repulsion by at most 0.004 eV, and at most 0.7%.", "lab_check": "This sort of pair hasn't been checked against measurements, which we have only for pairs of noble gases. Pairs of noble gases missed our check against 26 curves of 14 pairs, which were fitted to the scattering of fast beams between 1954 and 1974, and mostly come from one review (Leonas, Sov. Phys. Usp. 15, 266 (1973)). At the middles of those curves, from 0.4 to 78 eV, r²SCAN's closest approach is off by a mean 5.4% (the mark was 5%, the signed mean is +3.7% and the worst 13%), CCSD(T)'s by 5.4% and the ZBL formula's by 9.7%. In its changes between pairs, of a mean 0.61 Å, r²SCAN is off by 21% (the mark was a third), with the right sign in 219 of the 222 over 0.1 Å.", "free_atoms_in_r²SCAN": {"F": {"spin": 1, "highest_filled_level_eV": -10.77}, "Zn": {"spin": 0, "highest_filled_level_eV": -6.22}}, "energies_eV": [{"distance_Å": 0.15, "r²SCAN": 9157.7, "LDA": 9148.9, "PBE0": 9156.6, "ωB97M-V": 9159.4, "Hartree–Fock": 9157.4, "MP2": 9161.8, "CCSD(T)": 9160.2, "ZBL": 9229.0, "Kr–C": 9356.4, "Molière": 8971.8}, {"distance_Å": 0.2, "r²SCAN": 5202.6, "LDA": 5195.1, "PBE0": 5201.5, "ωB97M-V": 5203.8, "Hartree–Fock": 5200.7, "MP2": 5204.7, "CCSD(T)": 5203.2, "ZBL": 5335.6, "Kr–C": 5457.9, "Molière": 5265.9}, {"distance_Å": 0.25, "r²SCAN": 3276.5, "LDA": 3269.4, "PBE0": 3275.5, "ωB97M-V": 3277.8, "Hartree–Fock": 3274.9, "MP2": 3278.6, "CCSD(T)": 3277.1, "ZBL": 3348.3, "Kr–C": 3470.8, "Molière": 3394.6}, {"distance_Å": 0.3, "r²SCAN": 2211.3, "LDA": 2204.4, "PBE0": 2211.1, "ωB97M-V": 2213.1, "Hartree–Fock": 2213.2, "MP2": 2215.1, "CCSD(T)": 2213.9, "ZBL": 2219.9, "Kr–C": 2334.0, "Molière": 2332.9}, {"distance_Å": 0.35, "r²SCAN": 1491.4, "LDA": 1486.2, "PBE0": 1491.0, "ωB97M-V": 1492.7, "Hartree–Fock": 1491.9, "MP2": 1493.7, "CCSD(T)": 1492.9, "ZBL": 1532.7, "Kr–C": 1632.4, "Molière": 1678.3}, {"distance_Å": 0.4, "r²SCAN": 1022.3, "LDA": 1018.2, "PBE0": 1022.0, "ωB97M-V": 1023.4, "Hartree–Fock": 1022.2, "MP2": 1023.9, "CCSD(T)": 1023.2, "ZBL": 1092.2, "Kr–C": 1175.8, "Molière": 1248.4}, {"distance_Å": 0.45, "r²SCAN": 718.5, "LDA": 714.9, "PBE0": 718.4, "ωB97M-V": 719.4, "Hartree–Fock": 718.7, "MP2": 719.7, "CCSD(T)": 719.3, "ZBL": 798.4, "Kr–C": 866.9, "Molière": 952.0}, {"distance_Å": 0.5, "r²SCAN": 517.8, "LDA": 514.5, "PBE0": 517.8, "ωB97M-V": 518.7, "Hartree–Fock": 518.6, "MP2": 518.8, "CCSD(T)": 518.7, "ZBL": 596.1, "Kr–C": 651.4, "Molière": 739.8}, {"distance_Å": 0.6, "r²SCAN": 287.0, "LDA": 284.0, "PBE0": 287.1, "ωB97M-V": 287.8, "Hartree–Fock": 288.5, "MP2": 287.7, "CCSD(T)": 288.0, "ZBL": 349.4, "Kr–C": 385.1, "Molière": 465.1}, {"distance_Å": 0.7, "r²SCAN": 169.7, "LDA": 167.0, "PBE0": 169.7, "ωB97M-V": 170.3, "Hartree–Fock": 171.2, "MP2": 170.3, "CCSD(T)": 170.5, "ZBL": 215.7, "Kr–C": 239.0, "Molière": 303.3}, {"distance_Å": 0.8, "r²SCAN": 103.2, "LDA": 100.8, "PBE0": 103.3, "ωB97M-V": 103.8, "Hartree–Fock": 105.3, "MP2": 104.1, "CCSD(T)": 104.2, "ZBL": 138.3, "Kr–C": 154.0, "Molière": 202.7}, {"distance_Å": 0.9, "r²SCAN": 61.32, "LDA": 59.25, "PBE0": 61.64, "ωB97M-V": 62.02, "Hartree–Fock": 64.3, "MP2": 61.74, "CCSD(T)": 62.32, "ZBL": 91.33, "Kr–C": 102.2, "Molière": 137.9}, {"distance_Å": 1.0, "r²SCAN": 34.88, "LDA": 33.17, "PBE0": 35.27, "ωB97M-V": 35.55, "Hartree–Fock": 37.7, "MP2": 35.0, "CCSD(T)": 35.73, "ZBL": 61.77, "Kr–C": 69.46, "Molière": 95.02}, {"distance_Å": 1.1, "r²SCAN": 18.61, "LDA": 17.19, "PBE0": 19.0, "ωB97M-V": 19.2, "Hartree–Fock": 21.02, "MP2": 18.55, "CCSD(T)": 19.28, "ZBL": 42.6, "Kr–C": 48.09, "Molière": 66.17}, {"distance_Å": 1.2, "r²SCAN": 8.851, "LDA": 7.667, "PBE0": 9.215, "ωB97M-V": 9.359, "Hartree–Fock": 10.84, "MP2": 8.754, "CCSD(T)": 9.388, "ZBL": 29.88, "Kr–C": 33.79, "Molière": 46.48}, {"distance_Å": 1.3, "r²SCAN": 3.129, "LDA": 2.13, "PBE0": 3.463, "ωB97M-V": 3.564, "Hartree–Fock": 4.792, "MP2": 3.041, "CCSD(T)": 3.575, "ZBL": 21.27, "Kr–C": 24.03, "Molière": 32.87}, {"distance_Å": 1.4, "r²SCAN": -0.13, "LDA": -0.989, "PBE0": 0.175, "ωB97M-V": 0.243, "Hartree–Fock": 1.305, "MP2": -0.209, "CCSD(T)": 0.253, "ZBL": 15.35, "Kr–C": 17.26, "Molière": 23.39}, {"distance_Å": 1.5, "r²SCAN": -1.903, "LDA": -2.657, "PBE0": -1.624, "ωB97M-V": -1.58, "Hartree–Fock": -0.617, "MP2": -1.976, "CCSD(T)": -1.563, "ZBL": 11.22, "Kr–C": 12.49, "Molière": 16.73}], "closest_approach": {"about": "The turning point of a head-on collision with that energy in the centre-of-mass frame, by interpolating each method's energies.", "values": [{"energy_eV": 1, "distance_Å": {"r²SCAN": 1.358, "LDA": 1.33, "PBE0": 1.369, "ωB97M-V": 1.372, "Hartree–Fock": 1.412, "MP2": 1.356, "CCSD(T)": 1.372, "ZBL": 2.41, "Kr–C": 2.336, "Molière": 2.384}, "formulas'_errors_in_%_of_r²SCAN's_distance": {"ZBL": 77.4, "Kr–C": 72.0, "Molière": 75.5}, "of_the_methods_but_Hartree–Fock": {"spread_in_%_of_r²SCAN's_distance": 3.1, "against_ZBL": "all stop the atoms closer together"}}, {"energy_eV": 3, "distance_Å": {"r²SCAN": 1.303, "LDA": 1.28, "PBE0": 1.311, "ωB97M-V": 1.313, "Hartree–Fock": 1.345, "MP2": 1.301, "CCSD(T)": 1.314, "ZBL": 1.965, "Kr–C": 1.963, "Molière": 2.032}, "formulas'_errors_in_%_of_r²SCAN's_distance": {"ZBL": 50.8, "Kr–C": 50.6, "Molière": 55.9}, "of_the_methods_but_Hartree–Fock": {"spread_in_%_of_r²SCAN's_distance": 2.6, "against_ZBL": "all stop the atoms closer together"}}, {"energy_eV": 10, "distance_Å": {"r²SCAN": 1.185, "LDA": 1.17, "PBE0": 1.19, "ωB97M-V": 1.192, "Hartree–Fock": 1.211, "MP2": 1.184, "CCSD(T)": 1.192, "ZBL": 1.538, "Kr–C": 1.57, "Molière": 1.656}, "formulas'_errors_in_%_of_r²SCAN's_distance": {"ZBL": 29.7, "Kr–C": 32.5, "Molière": 39.7}, "of_the_methods_but_Hartree–Fock": {"spread_in_%_of_r²SCAN's_distance": 1.9, "against_ZBL": "all stop the atoms closer together"}}, {"energy_eV": 30, "distance_Å": {"r²SCAN": 1.025, "LDA": 1.016, "PBE0": 1.027, "ωB97M-V": 1.029, "Hartree–Fock": 1.04, "MP2": 1.025, "CCSD(T)": 1.03, "ZBL": 1.199, "Kr–C": 1.235, "Molière": 1.327}, "formulas'_errors_in_%_of_r²SCAN's_distance": {"ZBL": 16.9, "Kr–C": 20.4, "Molière": 29.4}, "of_the_methods_but_Hartree–Fock": {"spread_in_%_of_r²SCAN's_distance": 1.3, "against_ZBL": "all stop the atoms closer together"}}, {"energy_eV": 100, "distance_Å": {"r²SCAN": 0.806, "LDA": 0.801, "PBE0": 0.806, "ωB97M-V": 0.808, "Hartree–Fock": 0.811, "MP2": 0.808, "CCSD(T)": 0.808, "ZBL": 0.878, "Kr–C": 0.906, "Molière": 0.986}, "formulas'_errors_in_%_of_r²SCAN's_distance": {"ZBL": 8.9, "Kr–C": 12.3, "Molière": 22.3}, "of_the_methods_but_Hartree–Fock": {"spread_in_%_of_r²SCAN's_distance": 0.8, "against_ZBL": "all stop the atoms closer together"}}, {"energy_eV": 300, "distance_Å": {"r²SCAN": 0.592, "LDA": 0.59, "PBE0": 0.592, "ωB97M-V": 0.592, "Hartree–Fock": 0.593, "MP2": 0.592, "CCSD(T)": 0.593, "ZBL": 0.631, "Kr–C": 0.651, "Molière": 0.703}, "formulas'_errors_in_%_of_r²SCAN's_distance": {"ZBL": 6.5, "Kr–C": 10.0, "Molière": 18.7}, "of_the_methods_but_Hartree–Fock": {"spread_in_%_of_r²SCAN's_distance": 0.4, "against_ZBL": "all stop the atoms closer together"}}, {"energy_eV": 1000, "distance_Å": {"r²SCAN": 0.403, "LDA": 0.4025, "PBE0": 0.403, "ωB97M-V": 0.4032, "Hartree–Fock": 0.403, "MP2": 0.4032, "CCSD(T)": 0.4032, "ZBL": 0.4137, "Kr–C": 0.4261, "Molière": 0.4406}, "formulas'_errors_in_%_of_r²SCAN's_distance": {"ZBL": 2.6, "Kr–C": 5.7, "Molière": 9.3}, "of_the_methods_but_Hartree–Fock": {"spread_in_%_of_r²SCAN's_distance": 0.2, "against_ZBL": "all stop the atoms closer together"}}, {"energy_eV": 3000, "distance_Å": {"r²SCAN": 0.2607, "LDA": 0.2604, "PBE0": 0.2607, "ωB97M-V": 0.2608, "Hartree–Fock": 0.2607, "MP2": 0.2608, "CCSD(T)": 0.2608, "ZBL": 0.2628, "Kr–C": 0.2677, "Molière": 0.2657}, "formulas'_errors_in_%_of_r²SCAN's_distance": {"ZBL": 0.8, "Kr–C": 2.7, "Molière": 1.9}, "of_the_methods_but_Hartree–Fock": {"spread_in_%_of_r²SCAN's_distance": 0.2, "against_ZBL": "all stop the atoms closer together"}}]}, "momentum_transfer_cross_section": {"about": "The classical scattering integral of 1 − cos θ over the impact area, at that energy in the centre-of-mass frame, by our own quadrature. A calculated curve counts only where it's positive, so the pair's attraction is left out. The nuclear stopping is the energy that the moving atom loses to one at rest, integrated over the impact area, and so is that area times half its loss in a head-on collision. It's for the elements' mean masses, and leaves out electronic stopping.", "values": [{"energy_eV": 100, "area_Å²": {"r²SCAN": 2.43, "LDA": 2.4, "PBE0": 2.44, "ωB97M-V": 2.44, "Hartree–Fock": 2.48, "MP2": 2.44, "CCSD(T)": 2.45, "ZBL": 2.96, "Kr–C": 3.15, "Molière": 3.71}, "formulas'_errors_in_%_of_r²SCAN's_area": {"ZBL": 21.5, "Kr–C": 29.5, "Molière": 52.7}, "nuclear_stopping": {"F on Zn": {"energy_in_the_laboratory_eV": 129, "eV_Å²": {"r²SCAN": 110.0, "ZBL": 133.0}}, "Zn on F": {"energy_in_the_laboratory_eV": 444, "eV_Å²": {"r²SCAN": 377.0, "ZBL": 458.0}}}}, {"energy_eV": 300, "area_Å²": {"r²SCAN": 1.4, "LDA": 1.38, "PBE0": 1.4, "ωB97M-V": 1.4, "Hartree–Fock": 1.4, "MP2": 1.4, "CCSD(T)": 1.4, "ZBL": 1.59, "Kr–C": 1.69, "Molière": 2.0}, "formulas'_errors_in_%_of_r²SCAN's_area": {"ZBL": 13.8, "Kr–C": 21.4, "Molière": 43.5}, "nuclear_stopping": {"F on Zn": {"energy_in_the_laboratory_eV": 387, "eV_Å²": {"r²SCAN": 189.0, "ZBL": 215.0}}, "Zn on F": {"energy_in_the_laboratory_eV": 1332, "eV_Å²": {"r²SCAN": 649.0, "ZBL": 738.0}}}}, {"energy_eV": 1000, "area_Å²": {"r²SCAN": 0.665, "LDA": 0.662, "PBE0": 0.665, "ωB97M-V": 0.665, "Hartree–Fock": 0.665, "MP2": 0.666, "CCSD(T)": 0.665, "ZBL": 0.721, "Kr–C": 0.768, "Molière": 0.859}, "formulas'_errors_in_%_of_r²SCAN's_area": {"ZBL": 8.5, "Kr–C": 15.6, "Molière": 29.2}, "nuclear_stopping": {"F on Zn": {"energy_in_the_laboratory_eV": 1291, "eV_Å²": {"r²SCAN": 299.0, "ZBL": 325.0}}, "Zn on F": {"energy_in_the_laboratory_eV": 4441, "eV_Å²": {"r²SCAN": 1030.0, "ZBL": 1120.0}}}}, {"energy_eV": 3000, "area_Å²": {"r²SCAN": 0.306, "LDA": 0.305, "PBE0": 0.306, "ωB97M-V": 0.306, "Hartree–Fock": 0.306, "MP2": 0.306, "CCSD(T)": 0.306, "ZBL": 0.312, "Kr–C": 0.328, "Molière": 0.337}, "formulas'_errors_in_%_of_r²SCAN's_area": {"ZBL": 1.9, "Kr–C": 7.1, "Molière": 10.1}, "nuclear_stopping": {"F on Zn": {"energy_in_the_laboratory_eV": 3872, "eV_Å²": {"r²SCAN": 413.0, "ZBL": 421.0}}, "Zn on F": {"energy_in_the_laboratory_eV": 13324, "eV_Å²": {"r²SCAN": 1420.0, "ZBL": 1450.0}}}}]}, "electronic_states": {"about": "In r²SCAN. The screening is the energy as a share of the bare nuclei's repulsion. The spin is the excess of electrons with one spin over those with the other, or 2S. Where S² is well over S(S + 1), the determinant mixes several spin states, and its spin needn't be the true ground state's. Other methods' spins are given where their lowest configuration's differs. A dipole is positive if the second atom's end is. The next configuration's energy is over the lowest's, and is given only where one that was run lies within 1 eV. It has to differ in its numbers of σ, π, δ or φ electrons, or of doubly filled orbitals.", "values": [{"distance_Å": 0.15, "screening": 0.353, "electrons": "18 σ, 17 π, 4 δ", "spin": 1, "S²": 0.75, "highest_filled_level_eV": -1.37, "dipole_D": -3.78, "next_configuration_eV": 0.33, "starts_tried": 7}, {"distance_Å": 0.2, "screening": 0.268, "electrons": "18 σ, 17 π, 4 δ", "spin": 1, "S²": 0.75, "highest_filled_level_eV": -1.74, "dipole_D": -3.07, "next_configuration_eV": 0.8, "starts_tried": 8}, {"distance_Å": 0.25, "screening": 0.211, "electrons": "18 σ, 17 π, 4 δ", "spin": 1, "S²": 0.75, "highest_filled_level_eV": -1.93, "dipole_D": -2.37, "next_configuration_eV": 0.88, "starts_tried": 8}, {"distance_Å": 0.3, "screening": 0.171, "electrons": "19 σ, 16 π, 4 δ", "spin": 1, "S²": 0.76, "highest_filled_level_eV": -4.73, "dipole_D": 1.39, "starts_tried": 6}, {"distance_Å": 0.35, "screening": 0.134, "electrons": "19 σ, 16 π, 4 δ", "spin": 1, "S²": 0.76, "highest_filled_level_eV": -3.92, "dipole_D": 1.15, "starts_tried": 6}, {"distance_Å": 0.4, "screening": 0.105, "electrons": "19 σ, 16 π, 4 δ", "spin": 1, "S²": 0.75, "highest_filled_level_eV": -3.58, "dipole_D": 1.64, "starts_tried": 5}, {"distance_Å": 0.45, "screening": 0.0832, "electrons": "19 σ, 16 π, 4 δ", "spin": 1, "S²": 0.75, "highest_filled_level_eV": -3.26, "dipole_D": 2.09, "starts_tried": 6}, {"distance_Å": 0.5, "screening": 0.0666, "electrons": "19 σ, 16 π, 4 δ", "spin": 1, "S²": 0.75, "highest_filled_level_eV": -2.97, "dipole_D": 2.52, "starts_tried": 6}, {"distance_Å": 0.6, "screening": 0.0443, "electrons": "19 σ, 16 π, 4 δ", "spin": 1, "S²": 0.75, "highest_filled_level_eV": -2.56, "dipole_D": 3.38, "next_configuration_eV": 0.87, "starts_tried": 6}, {"distance_Å": 0.7, "screening": 0.0305, "electrons": "19 σ, 16 π, 4 δ", "spin": 1, "S²": 0.75, "highest_filled_level_eV": -2.27, "dipole_D": 4.36, "next_configuration_eV": 0.03, "starts_tried": 6}, {"distance_Å": 0.8, "screening": 0.0212, "electrons": "18 σ, 17 π, 4 δ", "spin": 1, "S²": 0.75, "highest_filled_level_eV": -1.97, "dipole_D": -2.09, "next_configuration_eV": 0.0, "starts_tried": 6}, {"distance_Å": 0.9, "screening": 0.0142, "electrons": "19 σ, 16 π, 4 δ", "spin": 1, "S²": 0.75, "highest_filled_level_eV": -2.53, "dipole_D": -3.13, "starts_tried": 6}, {"distance_Å": 1.0, "screening": 0.00897, "electrons": "19 σ, 16 π, 4 δ", "spin": 1, "S²": 0.75, "highest_filled_level_eV": -3.51, "dipole_D": -1.91, "starts_tried": 6}, {"distance_Å": 1.1, "screening": 0.00527, "electrons": "19 σ, 16 π, 4 δ", "spin": 1, "S²": 0.75, "highest_filled_level_eV": -4.27, "dipole_D": -0.99, "starts_tried": 6}, {"distance_Å": 1.2, "screening": 0.00273, "electrons": "19 σ, 16 π, 4 δ", "spin": 1, "S²": 0.75, "highest_filled_level_eV": -4.78, "dipole_D": -0.28, "starts_tried": 5}, {"distance_Å": 1.3, "screening": 0.00105, "electrons": "19 σ, 16 π, 4 δ", "spin": 1, "S²": 0.75, "highest_filled_level_eV": -5.16, "dipole_D": 0.32, "starts_tried": 5}, {"distance_Å": 1.4, "screening": -4.69e-05, "electrons": "19 σ, 16 π, 4 δ", "spin": 1, "S²": 0.75, "highest_filled_level_eV": -5.46, "dipole_D": 0.87, "starts_tried": 5}, {"distance_Å": 1.5, "screening": -0.000734, "electrons": "19 σ, 16 π, 4 δ", "spin": 1, "S²": 0.75, "highest_filled_level_eV": -5.72, "dipole_D": 1.4, "starts_tried": 5}]}, "convergence_with_the_basis": [{"distance_Å": 0.25, "r²SCAN_eV": {"double_zeta": 3315.8, "triple_zeta": 3276.5, "quadruple_zeta": 3274.8}, "triple_over_quadruple_in_%": 0.1}, {"distance_Å": 0.6, "r²SCAN_eV": {"double_zeta": 292.1, "triple_zeta": 287.0, "quadruple_zeta": 286.7}, "triple_over_quadruple_in_%": 0.1}, {"distance_Å": 1.0, "r²SCAN_eV": {"double_zeta": 35.24, "triple_zeta": 34.88, "quadruple_zeta": 34.84}, "triple_over_quadruple_in_%": 0.1}, {"distance_Å": 1.3, "r²SCAN_eV": {"double_zeta": 3.201, "triple_zeta": 3.129, "quadruple_zeta": 3.124}, "triple_over_quadruple_in_%": 0.2}], "against_VASP": {"about": "How close VASP's PAW files can come. These are other runs than those above: r²SCAN without spin and with Fermi smearing of 0.3 eV, for the pair and its atoms, so that both codes treat spin and occupations alike. The values are free energies. VASP had its PBE-made files, a cubic box of 11 Å and the stated cutoff. Its error is against PySCF with all electrons, and includes those of its frozen cores, its overlapping spheres, its cutoff and its box, and that of PySCF's basis. The box's reached 3.5% in tests with Cs, at 3 eV. VASP's error is given as a percentage only where the all-electron repulsion is over 3 eV. A null is a run that didn't converge or finish, as VASP's may not where its spheres overlap far.", "values": [{"distance_Å": 0.7, "all_electrons_eV": 168.7, "VASP_eV": {"F and Zn at 400 eV": 218.9, "F_h_GW and Zn_sv_GW at 900 eV": 216.5}, "error_in_%": {"F and Zn at 400 eV": 29.7, "F_h_GW and Zn_sv_GW at 900 eV": 28.4}}, {"distance_Å": 0.8, "all_electrons_eV": 102.2, "VASP_eV": {"F and Zn at 400 eV": 127.0, "F_h_GW and Zn_sv_GW at 900 eV": 117.6}, "error_in_%": {"F and Zn at 400 eV": 24.3, "F_h_GW and Zn_sv_GW at 900 eV": 15.1}}, {"distance_Å": 0.9, "all_electrons_eV": 60.77, "VASP_eV": {"F and Zn at 400 eV": 71.55, "F_h_GW and Zn_sv_GW at 900 eV": 65.44}, "error_in_%": {"F and Zn at 400 eV": 17.7, "F_h_GW and Zn_sv_GW at 900 eV": 7.7}}, {"distance_Å": 1.0, "all_electrons_eV": 34.41, "VASP_eV": {"F and Zn at 400 eV": 38.7, "F_h_GW and Zn_sv_GW at 900 eV": 35.85}, "error_in_%": {"F and Zn at 400 eV": 12.5, "F_h_GW and Zn_sv_GW at 900 eV": 4.2}}, {"distance_Å": 1.1, "all_electrons_eV": 18.18, "VASP_eV": {"F and Zn at 400 eV": 19.8, "F_h_GW and Zn_sv_GW at 900 eV": 18.51}, "error_in_%": {"F and Zn at 400 eV": 8.9, "F_h_GW and Zn_sv_GW at 900 eV": 1.8}}, {"distance_Å": 1.2, "all_electrons_eV": 8.429, "VASP_eV": {"F and Zn at 400 eV": 9.109, "F_h_GW and Zn_sv_GW at 900 eV": 8.527}, "error_in_%": {"F and Zn at 400 eV": 8.1, "F_h_GW and Zn_sv_GW at 900 eV": 1.2}}, {"distance_Å": 1.3, "all_electrons_eV": 2.713, "VASP_eV": {"F and Zn at 400 eV": 3.089, "F_h_GW and Zn_sv_GW at 900 eV": 2.795}}, {"distance_Å": 1.4, "all_electrons_eV": -0.547, "VASP_eV": {"F and Zn at 400 eV": -0.297, "F_h_GW and Zn_sv_GW at 900 eV": -0.478}}, {"distance_Å": 1.5, "all_electrons_eV": -2.325, "VASP_eV": {"F and Zn at 400 eV": -2.164, "F_h_GW and Zn_sv_GW at 900 eV": -2.276}}, {"distance_Å": 1.6, "all_electrons_eV": -3.217, "VASP_eV": {"F and Zn at 400 eV": -3.115, "F_h_GW and Zn_sv_GW at 900 eV": -3.18}}, {"distance_Å": 1.8, "all_electrons_eV": -3.64, "VASP_eV": {"F and Zn at 400 eV": -3.601, "F_h_GW and Zn_sv_GW at 900 eV": -3.626}}, {"distance_Å": 2.0, "all_electrons_eV": -3.315, "VASP_eV": {"F and Zn at 400 eV": -3.306, "F_h_GW and Zn_sv_GW at 900 eV": -3.307}}]}, "run_times": ["a free atom's levels in PySCF, in r²SCAN and then Hartree–Fock, to choose its frozen core, 2 runs (1 atoms): 3 s each on 16 vCPUs (AMD EPYC).", "all-electron runs of a free atom in PySCF: a search of its configurations in r²SCAN, and then LDA, PBE0, ωB97M-V, Hartree–Fock, MP2 and CCSD(T), 2 runs (1 atoms): 6 to 18 s each on 16 vCPUs (AMD EPYC).", "all-electron runs of the pair at each distance in PySCF: a search of its configurations in r²SCAN, and then LDA, PBE0, ωB97M-V, Hartree–Fock, MP2 and CCSD(T) (2 atoms): 1,120 s on 16 vCPUs (Intel Xeon).", "a search of the pair's configurations, in all-electron Hartree–Fock in PySCF (2 atoms): 67 s on 16 vCPUs (Intel Xeon).", "all-electron r²SCAN single points without spin in PySCF, of the pair and its atoms (2 atoms): 56 s on 16 vCPUs (Intel Xeon)."]}